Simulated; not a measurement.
{"film": "amorphous InGaZnO₄", "defect": "one added H", "method": "Plane-wave PAW DFT in VASP 6.6.1, with the potentials In_d, Ga_d_GW, Zn, O and H, at 450 eV, in a periodic amorphous cell of about 72 metal atoms, made self-consistent at the one k-point (¼, ¼, ¼). Each run begins with a rough one in PBEsol, which in a charged cell gives a BRMIX warning, as it starts from neutral atoms. Every run is a single point at a structure that r²SCAN relaxed in our DFT code, in a cell that a learned potential had quenched. A defect's structure is a minimum from a search about one site. It needn't be the lowest there, nor its charge the stable one. The cell has one defect for about 100 O, and a uniform background cancels any charge. Its O are matched to the perfect film's by the least movement, which also names any vacant site, and a distance from the defect is from the nearest of that site and its H. The O K edge is the absorption of X-rays by one O's 1s electron, in the dipole approximation, as the mean of three polarisations. The cell is made self-consistent, without spin, with a whole 1s electron or half of one taken from that O and from the cell, in the meta-GGA r²SCAN or LAK. With that density held, the empty levels are found at four special k-points. A line's energy is its level, plus the cost in total energy of the whole hole in the same functional, plus one constant for each method, which puts crystalline ZnO's highest peak at 537.6 eV, the median of seven published spectra, which span 1.1 eV. Lines are Gaussians, 1 eV wide at half height, and there are no vibrations or excitations of a second electron. Everything is for 528 to 548 eV. The edge is where the cross-section first reaches 0.25 Mb, the mean energy is weighted by it, and a peak is a maximum that stands out by 3% of the highest. An initial-state shift is the depth of r²SCAN's 1s level with no hole, less the mean in the perfect cell. For that, the levels of the half of the atoms that lie furthest from the defect are aligned with the perfect cell's. The O is the hydroxyl's, or at a vacancy the one within 4 Å whose level the vacancy changes most, up or down. It's compared with the O at the same site of the perfect film. A film's spectrum would be the mean over all its O. The initial-state shifts aren't corrected for the charged defect's periodic images or background. In, Ga and Zn count as bonded to O within 2.65, 2.35 and 2.5 Å, and to H within 2.45, 2.2 and 2.25, and H to O within 1.3.", "film's_making": "The film is modelled by 8 cubic, periodic and stoichiometric cells of 168 atoms, with no surface and no hydrogen of their own. A learned potential cooled each from a melt, at 10 K/ps from 1,900 to 700 K, at no pressure. r²SCAN relaxed the cells to zero pressure, though a cube keeps a shear stress of about 1 GPa, and aged them: it put a vacancy (neutral, and +2) or a proton at each O, or a hydride beside each metal atom, relaxed, undid that and relaxed again, and kept any form that was over 0.04 eV lower with no O–O or metal–metal bond. A wider search can still find lower ones. A sputtered or ALD film isn't made so, and its structure may differ.", "known_errors": "At three sites in r²SCAN with a whole hole, a 3×3×3 mesh in place of the four k-points changed the cross-section by 1% on average, and moved the edge and peaks by at most 0.1 eV, though a faint peak can come or go. No larger cell was tried, and no second code has repeated a spectrum.", "lab_check": "Six measured peaks of crystalline β-Ga₂O₃, In₂O₃ and Mg(OH)₂ were compared with our nearest ones. On the scale that we had fixed beforehand, from the highest peaks of ZnO and MgO, r²SCAN's with a whole hole were 1.0 eV off on average, or 30% of the peaks' spacing, which misses our bar of 15%. That matched different peaks of MgO, so after seeing the spectra we set the scale here on ZnO alone. On it the miss is 0.5 eV (15%) with a whole hole in either functional, which is no fresh test. Half a hole does as well on the oxides, but gives no separate first peak in the hydroxide. The heights weren't checked, and we found no measured spectrum of a film like these or of a defect.", "series": "O K edges: added H atoms in amorphous InGaZnO₄", "cell": {"name": "cell 6, site 161", "atoms_with_no_defect": "In24 Ga24 Zn24 O96", "side_Å": 12.75, "film's_density_g/cm³": 5.84}, "charge": "+1", "hydrogen_is": "a hydroxyl", "atoms_within_4_Å_of_the_defect_or_described_below,_by_their_numbers_in_this_cell,_xyz_in_Å": "H 168: 0.00 0.00 0.00; O 150: 0.98 -0.07 -0.14; O 101: -1.80 -0.26 -0.26; In 4: 1.08 -0.42 -2.26; In 22: 1.67 -1.79 1.13; Ga 42: -1.98 -1.66 0.89; O 125: 0.59 -0.39 2.77; O 161: -0.41 -2.71 0.90; O 145: -0.79 0.58 -2.75; Ga 30: -2.28 0.78 -1.65; In 12: 2.28 2.05 -0.44; Ga 41: 0.77 1.46 2.67; O 134: -0.70 2.36 2.07; O 73: 0.53 3.22 -0.45; Ga 32: -1.20 3.10 0.37; O 117: 2.29 1.82 1.66; O 153: 1.81 1.61 -2.49; O 97: 0.69 -2.55 -2.30; O 158: -1.90 2.61 -1.42; O 142: -2.29 -1.02 2.57; In 9: -0.05 2.66 -2.59; O 78: 3.00 -1.34 -2.02; O 133: 3.65 -0.94 1.07; O 95: 1.86 -3.50 -0.06", "O": "atom 150", "is": "a hydroxyl's O", "neighbours_(and_how_many_O_each_metal_has)": "In at 2.15 Å (6 O), In at 2.25 Å (6 O), In at 2.51 Å (6 O); H at 0.991 Å", "from_the_defect_Å": 0.99, "in_the_perfect_film": "In at 2.07 Å (6 O), In at 2.12 Å (6 O), In at 2.21 Å (6 O)", "moved_from_there_Å": 0.19, "initial-state_shift_in_r²SCAN_eV": 0.98, "of_which_the_change_from_the_perfect_film_eV": 1.53, "absorption_in_the_perfect_film": {"cross-section_in_Mb_at_every_0.5_eV_from_528_eV": {"r²SCAN, whole hole": "0.00 0.00 0.00 0.00 0.02 0.06 0.16 0.34 0.58 0.88 1.08 0.99 0.75 0.60 0.55 0.53 0.56 0.69 0.79 0.79 0.74 0.68 0.62 0.58 0.56 0.53 0.44 0.35 0.33 0.33 0.31 0.28 0.28 0.27 0.27 0.28 0.26 0.26 0.28 0.30 0.32", "r²SCAN, half a hole": "0.00 0.00 0.00 0.02 0.05 0.11 0.22 0.36 0.55 0.83 1.06 1.10 0.93 0.74 0.62 0.58 0.69 0.84 0.93 0.94 0.91 0.85 0.80 0.78 0.77 0.69 0.55 0.49 0.46 0.40 0.35 0.34 0.33 0.32 0.31 0.29 0.28 0.30 0.31 0.32 0.33", "LAK, whole hole": "0.00 0.00 0.00 0.00 0.02 0.07 0.17 0.35 0.57 0.86 1.07 0.99 0.77 0.62 0.56 0.54 0.56 0.67 0.75 0.74 0.71 0.66 0.60 0.55 0.53 0.51 0.44 0.34 0.32 0.32 0.31 0.28 0.27 0.27 0.26 0.27 0.26 0.26 0.28 0.30 0.32"}, "peaks_in_eV_(and_Mb)": {"r²SCAN, whole hole": "533.1 (1.09), 537.2 (0.80)", "r²SCAN, half a hole": "533.3 (1.11), 537.2 (0.94)", "LAK, whole hole": "533.1 (1.07), 537.2 (0.75)"}, "edge_eV": {"r²SCAN, whole hole": 531.27, "r²SCAN, half a hole": 531.13, "LAK, whole hole": 531.25}, "mean_energy_eV": {"r²SCAN, whole hole": 537.88, "r²SCAN, half a hole": 538.01, "LAK, whole hole": 537.85}}, "absorption_with_the_defect": {"cross-section_in_Mb_at_every_0.5_eV_from_528_eV": {"r²SCAN, whole hole": "0.00 0.00 0.00 0.00 0.00 0.00 0.00 0.00 0.01 0.03 0.11 0.26 0.53 0.87 1.06 1.03 0.93 0.85 0.89 0.94 0.91 1.03 1.21 1.19 1.02 0.88 0.71 0.56 0.48 0.40 0.32 0.27 0.25 0.26 0.26 0.25 0.24 0.23 0.22 0.24 0.25", "r²SCAN, half a hole": "0.00 0.00 0.00 0.00 0.00 0.00 0.00 0.01 0.02 0.07 0.14 0.28 0.49 0.77 0.94 0.92 0.76 0.63 0.65 0.71 0.82 0.98 1.12 1.25 1.34 1.40 1.26 1.06 0.89 0.67 0.50 0.42 0.38 0.36 0.33 0.30 0.28 0.27 0.27 0.28 0.28", "LAK, whole hole": "0.00 0.00 0.00 0.00 0.00 0.00 0.00 0.00 0.01 0.03 0.09 0.22 0.46 0.80 1.10 1.14 1.04 0.91 0.88 0.93 0.88 0.92 1.11 1.16 1.02 0.87 0.72 0.57 0.48 0.41 0.33 0.28 0.25 0.25 0.26 0.26 0.25 0.23 0.22 0.23 0.25"}, "peaks_in_eV_(and_Mb)": {"r²SCAN, whole hole": "535.1 (1.07), 539.2 (1.23)", "r²SCAN, half a hole": "535.2 (0.96), 540.4 (1.40)", "LAK, whole hole": "535.3 (1.15), 537.5 (0.93), 539.3 (1.17)"}, "edge_eV": {"r²SCAN, whole hole": 533.47, "r²SCAN, half a hole": 533.42, "LAK, whole hole": 533.59}, "mean_energy_eV": {"r²SCAN, whole hole": 538.96, "r²SCAN, half a hole": 539.6, "LAK, whole hole": 538.97}}, "change_from_the_perfect_film_eV": {"edge": {"r²SCAN, whole hole": 2.2, "r²SCAN, half a hole": 2.29, "LAK, whole hole": 2.33}, "mean energy": {"r²SCAN, whole hole": 1.08, "r²SCAN, half a hole": 1.59, "LAK, whole hole": 1.12}}, "run_times": ["r²SCAN ground state, with core levels and field gradients, in VASP, 2 runs (168 to 169 atoms): 497 to 647 s each on 16 vCPUs (AMD EPYC, Intel Xeon).", "r²SCAN single point with a core hole, and its absorption at that density, in VASP, 2 runs (168 to 169 atoms): 2,133 to 2,253 s each on 16 vCPUs (AMD EPYC, Intel Xeon).", "r²SCAN single point with half a core hole, and its absorption at that density, in VASP, 2 runs (168 to 169 atoms): 2,527 to 3,128 s each on 16 vCPUs (AMD EPYC, Intel Xeon).", "LAK single point with a core hole, and its absorption at that density, in VASP, 2 runs (168 to 169 atoms): 2,251 to 2,389 s each on 16 vCPUs (AMD EPYC).", "LAK ground state, with core levels and field gradients, in VASP, 2 runs (168 to 169 atoms): 681 to 847 s each on 16 vCPUs (AMD EPYC, Intel Xeon)."]}